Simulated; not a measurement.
{"series": "Ions by the loss of X from CHF2X, in the gas", "what_changes": "the ligand X", "about": "These values are gathered from the members' own records, and the series may have further members that aren't given here. A pair of members is compared in the methods that have both. The methods disagree on it if two put it in opposite orders, each by more than any stated margin, and it's otherwise too close to tell if one is within that margin. Signs are counted likewise. A percentage is null where the mean size is within the margin. Agreement between methods doesn't show that they're right.", "quantities": [{"quantity": "the threshold at 0 K of dissociative attachment, with the electron on what is lost, in eV", "methods_and_checks": ["A threshold is the least energy that an electron has to bring for the parts at rest, with no barrier or resonance calculated, and a negative one means that the step gives out energy. Single points in PySCF, in a triple-zeta basis with diffuse functions (quadruple zeta for CCSD(T)), on ωB97X-D3(BJ) structures, with a shared spin–orbit shift and, unless the value is vertical, zero-point energy. A member may never have been made. Each ion has the lowest form that any start reached. Other isomers weren't searched for, and may lie lower. Thresholds of attachment aren't checked against measurements."], "members": [{"member": "e⁻ + CHF2Cl → CHF2 + Cl⁻ (X = Cl)", "ωB97M-V": 0.12, "PBE0-D3(BJ)": 0.09, "r²SCAN-D4": -0.02, "B2GP-PLYP-D3(BJ)": 0.02, "CCSD(T)": 0.12}, {"member": "e⁻ + CHF2Br → CHF2 + Br⁻ (X = Br)", "ωB97M-V": -0.31, "PBE0-D3(BJ)": -0.35, "r²SCAN-D4": -0.44, "B2GP-PLYP-D3(BJ)": -0.4, "CCSD(T)": -0.33}, {"member": "e⁻ + CHF2I → CHF2 + I⁻ (X = I)", "ωB97M-V": -0.74, "PBE0-D3(BJ)": -0.77, "r²SCAN-D4": -0.86, "B2GP-PLYP-D3(BJ)": -0.78, "CCSD(T)": -0.74}], "agreement": {"margin": 0.05, "all methods": {"on_each_member's_sign": {"agree": 2, "disagree": 0, "too_close_to_tell": 1}, "on_each_pair's_order": {"agree": 3, "disagree": 0}}, "PBE0-D3(BJ) against ωB97M-V": {"on_each_member's_sign": {"agree": 3, "disagree": 0}, "on_each_pair's_order": {"agree": 3, "disagree": 0}, "mean_difference": -0.0333, "mean_absolute_difference_as_percent_of_the_mean_size": 8.5, "mean_absolute_difference_in_changes_between_members_as_percent_of_their_mean_size": 1.2}, "r²SCAN-D4 against ωB97M-V": {"on_each_member's_sign": {"agree": 2, "disagree": 0, "too_close_to_tell": 1}, "on_each_pair's_order": {"agree": 3, "disagree": 0}, "mean_difference": -0.13, "mean_absolute_difference_as_percent_of_the_mean_size": 33.3, "mean_absolute_difference_in_changes_between_members_as_percent_of_their_mean_size": 2.3}, "B2GP-PLYP-D3(BJ) against ωB97M-V": {"on_each_member's_sign": {"agree": 2, "disagree": 0, "too_close_to_tell": 1}, "on_each_pair's_order": {"agree": 3, "disagree": 0}, "mean_difference": -0.0767, "mean_absolute_difference_as_percent_of_the_mean_size": 19.7, "mean_absolute_difference_in_changes_between_members_as_percent_of_their_mean_size": 7.0}, "CCSD(T) against ωB97M-V": {"on_each_member's_sign": {"agree": 3, "disagree": 0}, "on_each_pair's_order": {"agree": 3, "disagree": 0}, "mean_difference": -0.00667, "mean_absolute_difference_as_percent_of_the_mean_size": 1.7, "mean_absolute_difference_in_changes_between_members_as_percent_of_their_mean_size": 2.3}}}, {"quantity": "the threshold at 0 K of dissociative ionisation, in eV", "methods_and_checks": ["A threshold is the least energy that an electron has to bring for the parts at rest, with no barrier or resonance calculated, and a negative one means that the step gives out energy. Single points in PySCF, in a triple-zeta basis with diffuse functions (quadruple zeta for CCSD(T)), on ωB97X-D3(BJ) structures, with a shared spin–orbit shift and, unless the value is vertical, zero-point energy. A member may never have been made. Each ion has the lowest form that any start reached. Other isomers weren't searched for, and may lie lower. The check that follows covers only the members that are marked as within it. On 16 measured thresholds of dissociative ionisation (of halomethanes, three hydrides and three carbonyls), ωB97M-V is off by a mean of 0.25 eV (2.1%), which passes the limit of 3% that was set beforehand, as do its trends."], "members": [{"member": "e⁻ + CHF2Cl → CHF2⁺ + Cl + 2 e⁻ (X = Cl)", "note": "It's within the check.", "ωB97M-V": 12.3, "PBE0-D3(BJ)": 12.39, "r²SCAN-D4": 12.38, "B2GP-PLYP-D3(BJ)": 12.24, "CCSD(T)": 12.32}, {"member": "e⁻ + CHF2Br → CHF2⁺ + Br + 2 e⁻ (X = Br)", "note": "It's within the check.", "ωB97M-V": 11.51, "PBE0-D3(BJ)": 11.69, "r²SCAN-D4": 11.71, "B2GP-PLYP-D3(BJ)": 11.55, "CCSD(T)": 11.6}, {"member": "e⁻ + CHF2I → CHF2⁺ + I + 2 e⁻ (X = I)", "note": "It's within the check.", "ωB97M-V": 10.78, "PBE0-D3(BJ)": 10.98, "r²SCAN-D4": 10.97, "B2GP-PLYP-D3(BJ)": 10.84, "CCSD(T)": 10.87}], "agreement": {"margin": 0.05, "all methods": {"on_each_member's_sign": {"agree": 3, "disagree": 0}, "on_each_pair's_order": {"agree": 3, "disagree": 0}}, "PBE0-D3(BJ) against ωB97M-V": {"on_each_member's_sign": {"agree": 3, "disagree": 0}, "on_each_pair's_order": {"agree": 3, "disagree": 0}, "mean_difference": 0.157, "mean_absolute_difference_as_percent_of_the_mean_size": 1.4, "mean_absolute_difference_in_changes_between_members_as_percent_of_their_mean_size": 7.2}, "r²SCAN-D4 against ωB97M-V": {"on_each_member's_sign": {"agree": 3, "disagree": 0}, "on_each_pair's_order": {"agree": 3, "disagree": 0}, "mean_difference": 0.157, "mean_absolute_difference_as_percent_of_the_mean_size": 1.4, "mean_absolute_difference_in_changes_between_members_as_percent_of_their_mean_size": 7.9}, "B2GP-PLYP-D3(BJ) against ωB97M-V": {"on_each_member's_sign": {"agree": 3, "disagree": 0}, "on_each_pair's_order": {"agree": 3, "disagree": 0}, "mean_difference": 0.0133, "mean_absolute_difference_as_percent_of_the_mean_size": 0.5, "mean_absolute_difference_in_changes_between_members_as_percent_of_their_mean_size": 7.9}, "CCSD(T) against ωB97M-V": {"on_each_member's_sign": {"agree": 3, "disagree": 0}, "on_each_pair's_order": {"agree": 3, "disagree": 0}, "mean_difference": 0.0667, "mean_absolute_difference_as_percent_of_the_mean_size": 0.6, "mean_absolute_difference_in_changes_between_members_as_percent_of_their_mean_size": 4.6}}}, {"quantity": "the threshold at 0 K of dissociative attachment, with the electron on what remains, in eV", "methods_and_checks": ["A threshold is the least energy that an electron has to bring for the parts at rest, with no barrier or resonance calculated, and a negative one means that the step gives out energy. Single points in PySCF, in a triple-zeta basis with diffuse functions (quadruple zeta for CCSD(T)), on ωB97X-D3(BJ) structures, with a shared spin–orbit shift and, unless the value is vertical, zero-point energy. A member may never have been made. Each ion has the lowest form that any start reached. Other isomers weren't searched for, and may lie lower. Thresholds of attachment aren't checked against measurements."], "members": [{"member": "e⁻ + CHF2Cl → CHF2⁻ + Cl (X = Cl)", "ωB97M-V": 2.96, "PBE0-D3(BJ)": 3.13, "r²SCAN-D4": 3.08, "B2GP-PLYP-D3(BJ)": 2.93, "CCSD(T)": 2.94}, {"member": "e⁻ + CHF2Br → CHF2⁻ + Br (X = Br)", "ωB97M-V": 2.17, "PBE0-D3(BJ)": 2.43, "r²SCAN-D4": 2.42, "B2GP-PLYP-D3(BJ)": 2.24, "CCSD(T)": 2.22}, {"member": "e⁻ + CHF2I → CHF2⁻ + I (X = I)", "ωB97M-V": 1.43, "PBE0-D3(BJ)": 1.72, "r²SCAN-D4": 1.68, "B2GP-PLYP-D3(BJ)": 1.53, "CCSD(T)": 1.49}], "agreement": {"margin": 0.05, "all methods": {"on_each_member's_sign": {"agree": 3, "disagree": 0}, "on_each_pair's_order": {"agree": 3, "disagree": 0}}, "PBE0-D3(BJ) against ωB97M-V": {"on_each_member's_sign": {"agree": 3, "disagree": 0}, "on_each_pair's_order": {"agree": 3, "disagree": 0}, "mean_difference": 0.24, "mean_absolute_difference_as_percent_of_the_mean_size": 11.0, "mean_absolute_difference_in_changes_between_members_as_percent_of_their_mean_size": 7.8}, "r²SCAN-D4 against ωB97M-V": {"on_each_member's_sign": {"agree": 3, "disagree": 0}, "on_each_pair's_order": {"agree": 3, "disagree": 0}, "mean_difference": 0.207, "mean_absolute_difference_as_percent_of_the_mean_size": 9.5, "mean_absolute_difference_in_changes_between_members_as_percent_of_their_mean_size": 8.5}, "B2GP-PLYP-D3(BJ) against ωB97M-V": {"on_each_member's_sign": {"agree": 3, "disagree": 0}, "on_each_pair's_order": {"agree": 3, "disagree": 0}, "mean_difference": 0.0467, "mean_absolute_difference_as_percent_of_the_mean_size": 3.0, "mean_absolute_difference_in_changes_between_members_as_percent_of_their_mean_size": 8.5}, "CCSD(T) against ωB97M-V": {"on_each_member's_sign": {"agree": 3, "disagree": 0}, "on_each_pair's_order": {"agree": 3, "disagree": 0}, "mean_difference": 0.03, "mean_absolute_difference_as_percent_of_the_mean_size": 2.0, "mean_absolute_difference_in_changes_between_members_as_percent_of_their_mean_size": 5.2}}}]}